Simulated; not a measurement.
{"formula": "Mg(ClO4)2", "space_group": "P2_1/c", "property": "surface energy and band edges", "of": {"face": "(0 0 1)", "termination": "half a plane of O, with half a plane of O at 0.89 Å, half a plane of Cl at 1.11 Å, half a plane of O at 1.40 Å, half a plane of O at 2.32 Å and Mg at 2.83 Å beneath it as cut"}, "method": {"name": "r²SCAN on a slab, with HSE06 for the band edges that are marked so", "program": "dft", "known_error": "In our tests on ten faces, ionisation energies were on average 0.4 eV off in HSE06 and 0.8 in r²SCAN, and up to 1.1 and 1.7 too low (MgO), and seven faces' affinities 0.3 and 0.4 eV off on average, and up to 0.9 and 1.2; the surface energy is untested."}, "notes": ["The band edges are the crystal's own, and leave out the face's states in the gap.", "The cut isn't flat, but goes round some atoms.", "The cut breaks 4.8 Mg–O (2.07 Å) bonds per nm², for the two new faces together.", "The slab is bare and stoichiometric. A learned potential (PET-OMat) chose its cut and starting positions, from which r²SCAN relaxed it, with its middle held. A reconstruction may have been missed.", "The remaining notes are on the crystal's structure and ground state.", "The gap in r²SCAN is typically 20 to 30% too narrow, by our tests."], "caution": "Some of these results are doubtful; see the notes after them.", "values": {"surface_energy_J_per_m2": 0.17, "ionisation_energy_eV": 9.23, "electron_affinity_eV": 2.68, "ionisation_energy_hse06_eV": 10.17, "electron_affinity_hse06_eV": 2.3, "gap_at_face_eV": 6.43, "filled_surface_states_above_valence_top_eV": 0.12, "tensile_surface_stress_averaged_over_directions_N_per_m": 0.3, "outer_atoms_move_out_from_slab_middle_A": {"O": -1.28}}, "structure": {"cell": {"a": 4.874, "b": 8.482, "c": 7.865, "beta": 119.54}, "sites": [["Mg", "2a", 0, 0, 0], ["Cl", "4e", 0.308, 0.1705, 0.7491], ["O", "4e", 0.0621, 0.1199, 0.7906], ["O", "4e", 0.2765, 0.1606, 0.2158], ["O", "4e", 0.2882, 0.09, 0.5865], ["O", "4e", 0.388, 0.6441, 0.5749]], "relaxed_in": "r²SCAN", "starting_structure": "a measured one from the Crystallography Open Database", "slab": {"atoms": 66, "thickness_A": 20.5, "surface_cell": {"a": 4.87, "b": 8.48, "gamma": 90.0}}}, "ground_state": {"method": "r²SCAN", "program": "dft", "energy_above_hull_meV_per_atom": 83, "magnetic_order": "none"}, "notes_on_the_results": {"notes": ["Relaxing moves O atoms by up to 2.0 Å, so the values are of a face that has rearranged, and may no longer end as it was cut.", "The gap is wider than any in our tests, so the band edges may be off by more than in those."]}, "run_times": {"this_property": ["The learned potential PET-OMat, first guess at the structure, which DFT may not use (22 atoms): 10 s on 4 vCPUs (AMD EPYC).", "The learned potential PET-OMat, screening and relaxations of candidate slabs, 3 runs (at most 128 atoms): from 2.1 min (1 face) to 11 min (12 faces) on 16 vCPUs (AMD EPYC), summing to 18 min.", "r²SCAN relaxation in a fixed cell, 12 runs (cell with vacuum): from 20 s (44 atoms, 12 k-points, 6 steps) to 90 s (66 atoms, 32 k-points, 7 steps) on 16 vCPUs (AMD EPYC), summing to 9.4 min.", "r²SCAN single point, 15 runs: from 11 s (44 atoms, 6 k-points, cell with vacuum) to 2.5 min (66 atoms, 84 k-points, cell with vacuum) on 16 vCPUs, summing to 11 min.", "r²SCAN single point, 5 runs: from 13 s (22 atoms, 60 k-points) to 22 s (44 atoms, 6 k-points, cell with vacuum) on 4 vCPUs, summing to 90 s.", "r²SCAN single point with band energies, 5 runs (66 atoms, cell with vacuum): from 54 s (15 k-points, bands at 22 k-points) to 2.4 min (60 k-points, bands at 22 k-points) on 16 vCPUs, summing to 7.8 min.", "r²SCAN single point with band energies, 2 runs (22 atoms, bands at 1 k-point): 10 s (20 k-points) and 10 s (24 k-points) on 4 vCPUs (Intel Xeon).", "HSE06 single point with band energies (22 atoms, 20 k-points, bands at 1 k-point): 13 s on 16 vCPUs (AMD EPYC).", "HSE06 single point, 5 runs (44 atoms, cell with vacuum): from 42 s (6 k-points) to 1.7 min (10 k-points) on 16 vCPUs, summing to 6.0 min.", "Together these used 14 vCPU-hours.", "These runs were for 5 cuts of its faces together."]}}